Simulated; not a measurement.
{"formula": "Sr2Au4ZnGe3", "space_group": "P-4m2", "property": "optical response and colour of a metal", "method": {"name": "r²SCAN", "program": "dft", "known_error": "In our tests on 21 metals, its reflectance near 633 nm missed the measured one by 4 percentage points in the median, but by 19 to 28 in copper, TiN and AuAl₂, and in an earlier test by 38 in VN."}, "notes": ["The spectrum is that of independent particles, without local fields or spin–orbit coupling. The free electrons' damping isn't calculated, but taken as 0.1 eV. The transitions between bands are smeared by 0.1 eV, and their lifetimes, which would smooth peaks and dips, are left out.", "A reflectance is a flat surface's at normal incidence, and the colour is that of its mirror reflection in daylight. They and ε are means over polarisations. The film is free-standing and has that mean ε, and the sunlight is AM1.5G. The sphere is far smaller than the wavelength, and a value for a range is a mean over photon energy. The dip is the lowest clear local minimum from 390 to 750 nm, and its place is only rough.", "r²SCAN puts the filled d bands of Au too high, so any transitions from them begin too low, in a true metal by some tenths of an eV.", "The lowest plasmon is taken as the first energy at which ε₁ rises through zero with an ε₂ under 2, or under 5 if that zero is sharp. The strongest peak of energy loss can lie far higher. Over 8 eV ε₁ often grazes zero, so the plasmon can be many eV wide, and another zero could have counted. Its energy hasn't been tested against measurement."], "structure": {"cell": {"a": 4.497, "c": 10.518}, "sites": [["Sr", "2g", 0, 0.5, 0.2471], ["Au", "1a", 0, 0, 0], ["Au", "1b", 0.5, 0.5, 0], ["Au", "2g", 0, 0.5, 0.6256], ["Zn", "1c", 0.5, 0.5, 0.5], ["Ge", "1d", 0, 0, 0.5], ["Ge", "2g", 0, 0.5, 0.8683]], "relaxed_in": "r²SCAN", "starting_structure": "a calculated one from the Alexandria database"}, "values": {"unscreened_plasma_energy_of_free_electrons_eV": 4.86, "least_unscreened_plasma_energy_over_polarisations_eV": 4.23, "polarisation_of_plasmon_and_onset": "across c", "lowest_plasmon_eV": 12.63, "interband_onset_eV": null, "reflectance_percent": {"450 nm": 55, "550 nm": 58, "633 nm": 52, "650 nm": 51}, "permittivity_at_633_nm": {"ε1": 1.2, "ε2": 17}, "dip_in_reflectance": {"wavelength_nm": 650, "reflectance_percent": 51}, "interband_ε2": {"0.5 eV": 46, "0.75 eV": 38, "1 eV": 26, "1.25 eV": 20, "1.5 eV": 17, "2 eV": 18, "3 eV": 8.8, "5 eV": 6.5}, "colour_CIELAB": {"L*": 81, "a*": -6, "b*": 3, "C*": 7}, "sunlight_absorbed_by_an_opaque_piece_percent": 39, "daylight_through_a_10_nm_film_percent": 25, "width_of_hyperbolic_range_eV": 0.0, "absorption_of_a_small_sphere_in_water_um2_per_um3": {"400 to 700 nm": 22, "700 to 1350 nm": 6.6}, "mean_interband_ε2_from_800_to_2500_nm": 28}, "ground_state": {"method": "r²SCAN", "program": "dft", "energy_above_hull_meV_per_atom": 2, "magnetic_order": "none"}, "notes_on_the_results": {"notes": ["The free electrons' plasma energy is 4.86 eV (5.1 across c and 4.2 along c). The plasmon is given for light polarised across c, where the crystal conducts best. That polarisation's ε₁ first rises through zero at 1.78 eV, but with an ε₂ of 15 that is too damped to count as a plasmon. The lowest zero that is sharp, or has little loss, is the plasmon at 12.63 eV.", "Up to 8 eV, the mean ε₂ of the transitions between bands has local peaks of 19 at 2.1 eV and 6.6 at 4.9 eV. For light polarised across c, the ε₂ of the transitions between bands is already over 1 at 0.3 eV, the lowest energy that is looked at, so no onset is given. A clear window, in which it stays under 1 just above the plasmon, is looked for only where the plasmon lies under 5 eV.", "At 633 nm, by axis, ε is 4.5 + 18i across c and −5.3 + 14i along c. Depending on the polarisation, it reflects 49% across c and 57% along c, a contrast of 8 points.", "The absorption of a small sphere of it in water has no strong, clear peak between 0.5 and 5 eV, but rises to 66 μm² per μm³ by 5 eV. The sphere's plasmon needs ε₁ near −3.5 and a small ε₂.", "From 1.79 eV to 2.12 eV, ε₁ is negative for one polarisation and positive for another, and that is the widest of several such stretches. But to count as hyperbolic it has to be larger in size than ε₂ in both, and no such range is 0.05 eV wide. Within that stretch it comes nearest at 1.96 eV, where ε is 4.5 + 18i across c and −5.3 + 14i along c."]}, "run_times": {"this_property": ["r²SCAN single point with independent-particle optics (10 atoms, 294 k-points, 147-point k-mesh for the optics, 149 bands, k·p interpolation between the k-points): 74 s on 4 vCPUs (AMD EPYC)."]}}